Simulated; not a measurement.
{"formula": "C10H6CuN4NiS4", "space_group": "P4_2/mmc", "property": "band gap", "method": {"name": "HSE06, without phonons or spin–orbit coupling", "program": "dft", "known_error": "In our tests on 44 magnetic insulators of 3d metals, HSE06 missed the measured gap, mostly an edge of absorption, by 0.7 eV on average, and was usually too wide."}, "notes": ["Whether the gap is direct is judged in the zone of the magnetic cell, which is twice as large as the crystal's primitive cell and folds its bands.", "The remaining notes are on the crystal's structure and ground state.", "r²SCAN+rVV10 can choose the wrong magnetic order, or give one to a crystal that really has none."], "caution": "The crystal's structure or ground state is in some doubt; see the notes after the results.", "structure": {"cell": {"a": 6.777, "c": 16.115}, "sites": [["Cu", "2e", 0, 0, 0.25], ["Ni", "2c", 0, 0.5, 0], ["C", "4h", 0.5, 0.5, 0.2127], ["C", "8o", 0, 0.3948, 0.1859], ["C", "8o", 0, 0.3986, 0.3291], ["N", "8o", 0, 0.2957, 0.2575], ["H", "4h", 0.5, 0.5, 0.1465], ["H", "8o", 0, 0.3148, 0.3861], ["S", "8o", 0, 0.2725, 0.093]], "relaxed_in": "r²SCAN+rVV10", "starting_structure": "a measured one from the Crystallography Open Database"}, "values": {"band_gap_eV": 1.61, "gap_type": "direct", "least_direct_gap_eV": 1.61, "sizes_of_the_largest_moments_within_atomic_spheres_μB": {"Cu": 0.69}}, "ground_state": {"method": "r²SCAN+rVV10", "program": "dft", "energy_above_hull_meV_per_atom": 326, "band_gap_eV": 0.11, "magnetic_order": "antiferromagnetic"}, "notes_on_the_results": {"notes": ["The remaining notes are on the crystal's structure and ground state.", "Calculated moments can open a gap as narrow as this crystal's in one that is really a metal, as r²SCAN's do in TaSe₂, though a real gap may also be wider."]}, "run_times": {"this_property": ["HSE06 single point with band energies, 2 runs (104 atoms, 4 k-points, spin-polarised): 1.8 min (bands at 1 k-point) and 3.5 min (bands at 5 k-points) on 32 vCPUs (AMD EPYC)."]}}